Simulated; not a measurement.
{"material": "amorphous B₀.₉Si₀.₁O₁.₅₅ on 4H-SiC", "family": "amorphous insulators on GaN and silicon carbide", "design": {"channel": "4H-SiC", "host": "B", "guest": "Si", "share": 0.1, "nitrogen": 0}, "what": "one cell of amorphous B₀.₉Si₀.₁O₁.₅₅", "formula": "B46O79Si5", "method": "Quenched from the melt with the learned potential PET-MAD, which also gave the vibrations, and relaxed with its cell in r²SCAN (our DFT code). The gap with vibrations is from one snapshot, so its difference from the gap at rest is noisy. A gap is at Γ. It passes over one filled level for every 20 anions, and up to as many empty ones that are spread over fewer than ten atoms. The optical permittivity is from r²SCAN in VASP.", "check_against_measurements": {"summary": "Barriers for holes were compared with 18 photoemission values from three groups, mostly of simple oxides on GaN. A change of insulator within one group's values was 0.63 eV off, against 1.03 eV for predicting no change, but among the metal oxides alone it was hardly better than predicting no change. Barriers for electrons failed the same check (1.6 eV off, no better than no change), and oxynitrides, the interface's own dipole and the other properties are unchecked.", "properties": {"barrier for holes": {"bar": "missed, with an error in a change of 0.63 eV, where 0.5 was allowed and predicting no change gives 1.03", "least_change_taken_as_resolved": "0.65 eV"}}, "failed": {"barrier for electrons": "an error in a change of 1.63 eV, against a bar of 0.50 and 1.60 for predicting no change"}}, "known_limit": "Against 12 measured cases on GaN and SiC, ten of this method's conduction edges were within about 0.8 eV, as often high as low. MgO's was about 3 eV too low, and that of an oxide of Al and Ti 1.5 eV too high. So a change in the barrier for electrons between insulators was no better than predicting none.", "caveats": ["By our own rule, a cell is partly crystallised if its cations' strongest Bragg peak is over half a perfect crystal's. Glassy ones have 0.15 to 0.4 of it, and some lie between.", "The hybrid's gaps of these glasses can miss those of real films by about 2 eV either way. Silica's is 9.9 eV against a measured 8.9 (Afanas'ev and Stesmans, 2000), and MgO's barriers on GaN are 2.3 eV for holes and 0.1 for electrons, against a measured 1.2 and 2.8 (Supardan and colleagues, 2019)."], "quench_ps": 13.8, "partly_crystallised": false, "density_g_cm3": 1.613, "optical_permittivity_zz": 1.943, "gap_ev": {"r2scan": 6.643, "hse06": 7.7, "dielectric_dependent_pbe0": 11.124, "dielectric_dependent_pbe0_with_vibrations": 10.489}, "cations": {"B": {"anions_around": 2.978, "median_bond_angstrom": 1.365}, "Si": {"anions_around": 4.0, "median_bond_angstrom": 1.616}}, "largest_force_left_ev_angstrom": 0.051, "structure_from_learned_potential": {"lattice_angstrom": [[12.238, 0.0, 0.0], [0.0, 12.238, 0.0], [0.0, 0.0, 12.238]], "sites_fractional": [["B", 0.0812, 0.5478, 0.2608], ["Si", 0.2393, 0.7095, 0.8122], ["B", 0.0033, 0.6983, 0.5137], ["O", 0.7405, 0.8164, 0.8145], ["O", 0.2954, 0.2813, 0.0841], ["B", 0.5542, 0.518, 0.2891], ["B", 0.6133, 0.1303, 0.948], ["O", 0.4541, 0.9562, 0.5973], ["B", 0.3419, 0.3792, 0.0554], ["O", 0.3179, 0.8085, 0.0852], ["O", 0.0324, 0.3681, 0.4842], ["B", 0.2143, 0.6926, 0.3041], ["O", 0.6542, 0.8885, 0.9726], ["O", 0.2537, 0.6029, 0.8888], ["B", 0.0099, 0.7044, 0.7909], ["O", 0.7887, 0.0722, 0.4757], ["B", 0.6409, 0.2563, 0.2862], ["O", 0.5784, 0.5075, 0.1804], ["O", 0.9623, 0.8011, 0.5052], ["O", 0.5942, 0.9852, 0.4019], ["O", 0.9198, 0.2147, 0.4755], ["O", 0.1803, 0.9434, 0.9913], ["Si", 0.809, 0.1649, 0.8301], ["B", 0.396, 0.6396, 0.2758], ["B", 0.3107, 0.0129, 0.3776], ["O", 0.429, 0.7131, 0.5666], ["O", 0.6589, 0.1612, 0.2312], ["B", 0.7216, 0.6914, 0.5891], ["O", 0.6583, 0.3385, 0.6139], ["Si", 0.4085, 0.083, 0.8838], ["O", 0.5817, 0.1419, 0.0544], ["O", 0.4161, 0.0316, 0.3487], ["B", 0.1331, 0.0441, 0.9918], ["O", 0.8862, 0.9556, 0.59], ["O", 0.1825, 0.132, 0.0407], ["O", 0.1801, 0.5989, 0.2547], ["B", 0.302, 0.5037, 0.9015], ["O", 0.8225, 0.3766, 0.708], ["O", 0.989, 0.589, 0.2153], ["O", 0.7451, 0.653, 0.4869], ["O", 0.7412, 0.1993, 0.7204], ["O", 0.8932, 0.0651, 0.8122], ["B", 0.5468, 0.3477, 0.6139], ["B", 0.4131, 0.0031, 0.6752], ["O", 0.926, 0.7779, 0.7917], ["O", 0.8048, 0.706, 0.6627], ["B", 0.0328, 0.5029, 0.7492], ["B", 0.7244, 0.4293, 0.3443], ["B", 0.3987, 0.7318, 0.0886], ["O", 0.8058, 0.8574, 0.0813], ["B", 0.5345, 0.7392, 0.5467], ["B", 0.0898, 0.4448, 0.4273], ["B", 0.162, 0.8841, 0.3168], ["O", 0.5434, 0.278, 0.3372], ["O", 0.2912, 0.6873, 0.6938], ["O", 0.2641, 0.9226, 0.3333], ["O", 0.3003, 0.8123, 0.8681], ["O", 0.8974, 0.9539, 0.2222], ["O", 0.4918, 0.3292, 0.519], ["O", 0.1536, 0.5192, 0.4831], ["B", 0.9755, 0.8926, 0.5685], ["O", 0.5355, 0.1163, 0.8692], ["O", 0.0798, 0.0331, 0.7655], ["B", 0.5136, 0.4919, 0.0903], ["B", 0.7928, 0.9741, 0.5291], ["O", 0.4924, 0.3751, 0.7079], ["O", 0.837, 0.6819, 0.2921], ["O", 0.8822, 0.2718, 0.8616], ["B", 0.0003, 0.05, 0.8414], ["B", 0.8866, 0.1142, 0.4412], ["O", 0.0762, 0.4507, 0.3169], ["B", 0.5546, 0.6604, 0.9819], ["B", 0.4262, 0.4611, 0.7338], ["O", 0.5562, 0.8048, 0.4589], ["O", 0.1125, 0.743, 0.8059], ["O", 0.9972, 0.4056, 0.7892], ["O", 0.0867, 0.671, 0.5822], ["O", 0.4065, 0.6503, 0.1641], ["B", 0.5067, 0.0529, 0.4095], ["O", 0.0304, 0.0571, 0.9488], ["B", 0.121, 0.5631, 0.5808], ["O", 0.4299, 0.5504, 0.6675], ["B", 0.7141, 0.9187, 0.0622], ["B", 0.168, 0.1262, 0.4922], ["O", 0.3215, 0.7006, 0.3309], ["B", 0.9001, 0.3531, 0.7868], ["Si", 0.2984, 0.8858, 0.9777], ["O", 0.7139, 0.8962, 0.5248], ["O", 0.3919, 0.9787, 0.9631], ["B", 0.0954, 0.0232, 0.6557], ["O", 0.952, 0.7732, 0.1667], ["O", 0.1405, 0.7742, 0.3245], ["B", 0.6194, 0.8961, 0.4619], ["B", 0.7396, 0.3047, 0.6813], ["O", 0.6866, 0.9991, 0.1339], ["B", 0.6422, 0.101, 0.1399], ["O", 0.3684, 0.0504, 0.7591], ["B", 0.8201, 0.7638, 0.7568], ["O", 0.0821, 0.9528, 0.2838], ["O", 0.9551, 0.0534, 0.378], ["O", 0.4431, 0.4051, 0.0932], ["O", 0.5345, 0.5512, 0.9974], ["B", 0.2689, 0.1977, 0.0168], ["O", 0.8193, 0.4787, 0.3738], ["O", 0.9847, 0.5953, 0.7869], ["B", 0.3842, 0.6494, 0.645], ["O", 0.7267, 0.3275, 0.2977], ["O", 0.5134, 0.1449, 0.4738], ["O", 0.4782, 0.7373, 0.0106], ["O", 0.4629, 0.5693, 0.3289], ["O", 0.1372, 0.109, 0.5998], ["B", 0.516, 0.251, 0.4426], ["O", 0.6151, 0.7061, 0.6179], ["O", 0.331, 0.1809, 0.9236], ["O", 0.0757, 0.9252, 0.6031], ["B", 0.0213, 0.2604, 0.4633], ["O", 0.2588, 0.0776, 0.4524], ["O", 0.3658, 0.4512, 0.8268], ["B", 0.8856, 0.8632, 0.1584], ["O", 0.645, 0.6955, 0.9277], ["Si", 0.8346, 0.6073, 0.4028], ["O", 0.1158, 0.5015, 0.6735], ["O", 0.2802, 0.4516, 0.9973], ["B", 0.9272, 0.6817, 0.2237], ["O", 0.6296, 0.4862, 0.3632], ["O", 0.722, 0.1346, 0.9243], ["B", 0.6804, 0.8003, 0.9061], ["B", 0.9764, 0.9833, 0.2948], ["O", 0.956, 0.6147, 0.4566], ["O", 0.1132, 0.2024, 0.4331]]}, "structure_after_r2scan": {"lattice_angstrom": [[12.025, -0.058, 0.011], [-0.058, 11.763, -1.38], [0.011, -1.38, 14.004]], "sites_fractional": [["B", 0.086, 0.5304, 0.285], ["Si", 0.2229, 0.7166, 0.8052], ["B", 0.993, 0.6959, 0.5252], ["O", 0.7178, 0.7925, 0.7838], ["O", 0.2721, 0.3497, 0.0114], ["B", 0.5573, 0.5377, 0.2324], ["B", 0.6549, 0.1528, 0.9857], ["O", 0.4881, 0.0731, 0.6284], ["B", 0.3489, 0.4335, 0.0054], ["O", 0.346, 0.8262, 0.0594], ["O", 0.0009, 0.3199, 0.4252], ["B", 0.2252, 0.6813, 0.3009], ["O", 0.6956, 0.88, 0.9508], ["O", 0.2176, 0.6075, 0.8578], ["B", 0.9968, 0.7203, 0.7721], ["O", 0.8124, 0.0035, 0.4462], ["B", 0.6464, 0.2354, 0.2949], ["O", 0.601, 0.519, 0.1404], ["O", 0.9805, 0.8097, 0.5258], ["O", 0.561, 0.9871, 0.4392], ["O", 0.9331, 0.1659, 0.4909], ["O", 0.2076, 0.974, 0.0139], ["Si", 0.8226, 0.1796, 0.8574], ["B", 0.4039, 0.6666, 0.2097], ["B", 0.2608, 0.0107, 0.4578], ["O", 0.4118, 0.7144, 0.5925], ["O", 0.6383, 0.1247, 0.2423], ["B", 0.7132, 0.7072, 0.5644], ["O", 0.6624, 0.267, 0.644], ["Si", 0.4465, 0.0809, 0.9038], ["O", 0.6359, 0.1462, 0.0795], ["O", 0.3613, 0.9729, 0.4212], ["B", 0.1471, 0.0604, 0.9892], ["O", 0.8713, 0.9691, 0.598], ["O", 0.1849, 0.1721, 0.0071], ["O", 0.1939, 0.569, 0.2934], ["B", 0.3018, 0.5377, 0.8741], ["O", 0.826, 0.3456, 0.7243], ["O", 0.0126, 0.5833, 0.2349], ["O", 0.7331, 0.6786, 0.4665], ["O", 0.7388, 0.1805, 0.7663], ["O", 0.8991, 0.0657, 0.8422], ["B", 0.5641, 0.3165, 0.629], ["B", 0.4639, 0.0493, 0.706], ["O", 0.9131, 0.794, 0.764], ["O", 0.8016, 0.7251, 0.6277], ["B", 0.0181, 0.503, 0.7336], ["B", 0.7037, 0.4332, 0.3046], ["B", 0.4292, 0.7484, 0.0558], ["O", 0.7986, 0.8012, 0.0617], ["B", 0.513, 0.7478, 0.5641], ["B", 0.0606, 0.4136, 0.4102], ["B", 0.1291, 0.8674, 0.357], ["O", 0.6066, 0.2689, 0.388], ["O", 0.2804, 0.676, 0.7008], ["O", 0.1629, 0.9707, 0.411], ["O", 0.2964, 0.8176, 0.8718], ["O", 0.8948, 0.9052, 0.1981], ["O", 0.5181, 0.2981, 0.5394], ["O", 0.1172, 0.4853, 0.4845], ["B", 0.9705, 0.913, 0.5916], ["O", 0.5704, 0.1312, 0.9193], ["O", 0.0897, 0.0793, 0.8007], ["B", 0.5423, 0.5053, 0.0557], ["B", 0.7895, 0.9653, 0.5287], ["O", 0.5102, 0.384, 0.7066], ["O", 0.8467, 0.6788, 0.3045], ["O", 0.9056, 0.2905, 0.8634], ["B", 0.0095, 0.0592, 0.8643], ["B", 0.8988, 0.0709, 0.4252], ["O", 0.0562, 0.4349, 0.319], ["B", 0.5834, 0.6503, 0.9521], ["B", 0.438, 0.4738, 0.7234], ["O", 0.5128, 0.8278, 0.5073], ["O", 0.1003, 0.7653, 0.7954], ["O", 0.0021, 0.4169, 0.7831], ["O", 0.0541, 0.6543, 0.5924], ["O", 0.4516, 0.6909, 0.1276], ["B", 0.4595, 0.0344, 0.428], ["O", 0.0428, 0.0365, 0.9507], ["B", 0.0837, 0.539, 0.5754], ["O", 0.439, 0.5521, 0.6643], ["B", 0.7301, 0.8865, 0.0449], ["B", 0.1595, 0.1561, 0.5726], ["O", 0.3051, 0.7123, 0.242], ["B", 0.9112, 0.3519, 0.7912], ["Si", 0.3168, 0.8995, 0.9775], ["O", 0.6886, 0.9183, 0.5432], ["O", 0.4204, 0.9844, 0.9654], ["B", 0.0855, 0.0653, 0.702], ["O", 0.9088, 0.6983, 0.1508], ["O", 0.1752, 0.7662, 0.3672], ["B", 0.5868, 0.9123, 0.4966], ["B", 0.7406, 0.2653, 0.7127], ["O", 0.6951, 0.9704, 0.1202], ["B", 0.6582, 0.0812, 0.1455], ["O", 0.4365, 0.0206, 0.7872], ["B", 0.8084, 0.7692, 0.7261], ["O", 0.0421, 0.8593, 0.2927], ["O", 0.9504, 0.0408, 0.3374], ["O", 0.4508, 0.4326, 0.0467], ["O", 0.5845, 0.5477, 0.9799], ["B", 0.2721, 0.2332, 0.9823], ["O", 0.7969, 0.4798, 0.3523], ["O", 0.9705, 0.6069, 0.7691], ["B", 0.3789, 0.6463, 0.6542], ["O", 0.7005, 0.3189, 0.259], ["O", 0.4573, 0.1448, 0.4152], ["O", 0.4993, 0.7298, 0.9772], ["O", 0.4599, 0.5965, 0.258], ["O", 0.1128, 0.1562, 0.6613], ["B", 0.5305, 0.2337, 0.4475], ["O", 0.6075, 0.7083, 0.5984], ["O", 0.3571, 0.1823, 0.9238], ["O", 0.0589, 0.9593, 0.6457], ["B", 0.0194, 0.2393, 0.4783], ["O", 0.2507, 0.0894, 0.5436], ["O", 0.3737, 0.4831, 0.805], ["B", 0.8677, 0.801, 0.1392], ["O", 0.663, 0.6764, 0.891], ["Si", 0.8283, 0.6147, 0.3943], ["O", 0.0794, 0.4801, 0.6491], ["O", 0.315, 0.5242, 0.9671], ["B", 0.9251, 0.6541, 0.2315], ["O", 0.6133, 0.5026, 0.3038], ["O", 0.7553, 0.1881, 0.9582], ["B", 0.6937, 0.7834, 0.8767], ["B", 0.9623, 0.9349, 0.2769], ["O", 0.9435, 0.615, 0.4533], ["O", 0.1217, 0.2275, 0.5159]]}, "run_times": ["r²SCAN and HSE06 on the channel's crystal in our DFT code (8 atoms): 8 s on 16 vCPUs (Intel Xeon).", "melt, quench and vibrations of the glass with PET-MAD, 6 runs (130 atoms): 2,673 to 3,858 s each on 4 vCPUs (AMD EPYC).", "r²SCAN relaxation of the glass in our DFT code, 6 runs (130 atoms): 301 to 851 s each on 16 vCPUs (AMD EPYC).", "levels of the glass in our DFT code, once with HSE06 and twice with dielectric-dependent PBE0, 6 runs (130 atoms): 257 to 444 s each on 16 vCPUs (AMD EPYC).", "melt and quench of the insulator on the channel with PET-MAD, 10 runs (300 atoms): 633 to 1,899 s each on 16 vCPUs (AMD EPYC, Intel Xeon).", "r²SCAN relaxation of the stack in our DFT code, 10 runs (396 atoms): 309 to 630 s each on 16 vCPUs (Intel Xeon)."]}